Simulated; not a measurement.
{"formula": "MoCoNi14", "space_group": "Amm2", "property": "relaxed structure and formation energy", "method": {"name": "r²SCAN", "program": "dft", "known_error": "On magnetic metals in our tests, it missed measured formation enthalpies by 0.08 eV per atom and volumes by 2% on average. Its competing phases and elements may have used any of our builds. Put on one zero, their energies agreed within 0.13 meV per atom in nine of ten, but about one magnetic run in fifty ended in another state."}, "notes": ["A learned potential took the relaxation's first steps, and DFT finished it. No distortion of lower symmetry was looked for, except any that an order of spins or orbitals brings, so the crystal may be unstable against one.", "The hull is built from a list of measured and predicted phases of these elements, in the same method. Most of those were relaxed by a learned potential and then loosely by DFT, which in a few left the potential's cell as it was.", "In our tests the cohesive energies of 22 transition metals missed by 0.4 eV per atom on average, and a compound carries its elements' errors in proportion.", "The states at the Fermi level are averaged over about 0.1 eV.", "A label such as Ni1 counts that element's sites, in the structure's order.", "The formation energy is relative to bcc Mo, ferromagnetic fcc Co (lower in r²SCAN than its usual form) and ferromagnetic fcc Ni.", "Our list of phases has no other structure of this formula, so none was compared.", "r²SCAN puts the magnetic metals Cr, Fe and Co too low in energy beside many of their compounds, so one that has been made can seem unstable, most of all where that element is among its competing phases. In our tests, the formation energies of CoSb, Co₂P, Zr₂Co, HfCo₂, FeGe, FeSi and Cr₃Si lay about 0.1 to 0.2 eV per atom above measured ones, but those of Pt's alloys with Cr or Fe (CrPt₃, FePt, FePt₃ and Fe₃Pt) lay about as far below.", "r²SCAN can give a metal moments that are too large, or that the real one lacks, and can choose the wrong order."], "structure": {"cell": {"a": 8.137, "b": 4.956, "c": 8.6}, "sites": [["Mo", "2a", 0, 0, 0], ["Co", "2a", 0, 0, 0.4981], ["Ni", "2b", 0.5, 0, 0.3315], ["Ni", "2b", 0.5, 0, 0.8311], ["Ni", "4c", 0.2489, 0, 0.6635], ["Ni", "4c", 0.2527, 0, 0.1652], ["Ni", "4d", 0, 0.2479, 0.25], ["Ni", "4e", 0.5, 0.2501, 0.5814], ["Ni", "8f", 0.2521, 0.2477, 0.4143]], "relaxed_in": "r²SCAN", "before_relaxation": {"source": "a calculated one from the Alexandria database", "space_group": "Amm2", "cell": {"a": 8.197, "b": 5.015, "c": 8.699}, "sites": [["Mo", "2a", 0, 0, 0], ["Co", "2a", 0, 0, 0.4986], ["Ni", "2b", 0.5, 0, 0.333], ["Ni", "2b", 0.5, 0, 0.8329], ["Ni", "4c", 0.249, 0, 0.6648], ["Ni", "4c", 0.2516, 0, 0.1664], ["Ni", "4d", 0, 0.2485, 0.2502], ["Ni", "4e", 0.5, 0.2496, 0.5831], ["Ni", "8f", 0.251, 0.2482, 0.4156]]}}, "values": {"formation_energy_eV_per_atom": 0.056, "energy_above_hull_meV_per_atom": 74, "cohesive_energy_eV_per_atom": 4.66, "band_gap_eV": 0.0, "states_at_fermi_level_per_eV_per_atom": 1.08, "unenhanced_sommerfeld_coefficient_mJ_per_K2_per_mol_of_atoms": 2.55, "density_g_per_cm3": 9.35, "volume_Å3_per_atom": 10.84, "magnetic_order": "ferromagnetic", "kind_of_order_is_decided_in_this_method": true, "net_moment_μB_per_formula_unit": 9.56, "dimensions_of_bonding": 3, "is_polar": true, "nearest_neighbours_Å": {"Co–Ni": 2.46, "Ni–Ni": 2.46, "Mo–Ni": 2.48}, "neighbours": {"Mo": "10 Ni at 2.48 to 2.51 Å and 2 Co at 2.48 Å [anticuboctahedron]", "Co": "10 Ni (2 at 2.46, 2 at 2.47 and 6 at 2.50 Å) and 2 Mo at 2.48 Å [anticuboctahedron]", "Ni1, Ni2 and Ni6": "12 Ni at 2.47 to 2.50 Å [anticuboctahedron]", "Ni3": "11 Ni at 2.47 to 2.50 Å and 1 Co at 2.47 Å [cuboctahedron]", "Ni4": "11 Ni at 2.47 to 2.50 Å and 1 Mo at 2.50 Å [cuboctahedron]", "Ni5": "8 Ni (1 at 2.46, 4 at 2.49 and 3 at 2.50 Å), 2 Co at 2.46 and 2.50 Å and 2 Mo at 2.48 and 2.49 Å [anticuboctahedron]", "Ni7": "10 Ni at 2.46 to 2.50 Å, 1 Co at 2.50 Å and 1 Mo at 2.51 Å [cuboctahedron]"}, "lowest_mixture_of_other_formulas": [{"formula": "CoNi8", "space_group": "I4/mmm", "share_of_atoms": 0.562, "formation_energy_eV_per_atom": -0.007, "structure_is_from": "Alexandria"}, {"formula": "MoNi3", "space_group": "Pmmn", "share_of_atoms": 0.25, "formation_energy_eV_per_atom": -0.054, "structure_is_from": "the Materials Project"}, {"formula": "Ni", "share_of_atoms": 0.188}], "energy_above_that_mixture_meV_per_atom": 74}, "run_times": {"relaxation_and_ground_state": ["The learned potential PET-OMat, first guess at the structure, which DFT may not use (16 atoms): 8 s on 4 vCPUs (AMD EPYC).", "r²SCAN single point, 2 runs (16 atoms): 63 s (256 k-points, light settings) and 66 s (48 k-points, spin-polarised) on 4 vCPUs (Intel Xeon).", "r²SCAN single point, 50 runs (spin-polarised): from 17 s (16 atoms, 256 k-points, light settings) to 4.7 min (32 atoms, 128 k-points, light settings) on 16 vCPUs, summing to 69 min.", "r²SCAN relaxation, 4 runs (spin-polarised, 5 steps): from 57 s (16 atoms, 256 k-points) to 5.2 min (32 atoms, 128 k-points) on 16 vCPUs (Intel Xeon), summing to 9.1 min.", "r²SCAN single point, with its SCF unconverged, 2 runs (32 atoms, 128 k-points, spin-polarised, light settings): 9.8 min each on 16 vCPUs (Intel Xeon).", "r²SCAN single point (32 atoms, 128 k-points, spin-polarised, light settings): 12 min on 32 vCPUs (Intel Xeon).", "r²SCAN single point (32 atoms, 128 k-points, spin-polarised, light settings): 27 min on 16 vCPUs (Intel Xeon).", "r²SCAN single point with band energies (16 atoms, 1,296 k-points, bands at 223 k-points, spin-polarised): 6.5 min on 16 vCPUs (Intel Xeon).", "Together these used 42 vCPU-hours."]}}